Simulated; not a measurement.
{"material": "amorphous SiO₂/largely crystalline HfO₂ with an oxide layer of La, at 3.6×10¹⁴ cations/cm²", "family": "thinner and thicker dipole layers between amorphous silica and largely crystalline hafnia", "design": {"dopant": "La", "codopant": null, "share": 50, "cations": 4}, "added_cations_1e14_per_cm2": {"La": 3.63}, "method": "Learned potentials made this structure. NEP89 quenched the two films, and PET-MAD relaxed them, and then, with every mass set to 25 u, melted the middle of the stack at 5000 K, held it at 3200 K for 4.5 ps, cooled it to 1400 K in 9 ps and then to 100 K, and relaxed it. r²SCAN at 500 eV (PAW, Γ point, dipole correction) then relaxed it for up to 12 steps, towards 0.12 eV/Å. Atoms tagged 0 stayed where the potentials put them, and those tagged 2 moved as one body. The undoped stacks' and crystalline oxides' values were calculated beforehand in the DFT code, with the same PAW files. A threshold shift is the vacuum step of a blank, which is the same stack with a layer of HfO₂, less this stack's. The blank's layer has as many cations as this one. What HSE06 adds to the blank is taken from a blank with eight. No cell was tested for whether bonds still join the silica to the hafnia.", "check_against_measurements": "At this dose the method failed its check. With La, Al and Y, mean shifts from the blank were 0.165 V off, where predicting no shift gives 0.166, though the three came out in the measured order. From the stack with no layer, which wasn't the check's zero, they were 0.05 V off. The measured values were interpolated or scaled from other doses, and the other elements and quantities are unchecked at this one. Measured with La alone, in other stacks: −55 mV for each 10¹⁴/cm² (Suarez-Segovia et al., IEEE Electron Device Letters), and −0.35 V from a cap of unknown dose (Sato et al., VLSI Symposium 2008).", "limits": "There is no silicon channel, gate metal or fixed charge, and the layer was put at the interface by hand. The potentials have no explicit long-range electrostatics. PET-MAD's energies favour large dipoles more than r²SCAN's do, so it probably exaggerates differences between layers. The slab's free faces can set its gap. The melt's height is fixed by an assumed volume for each oxide, which the added thickness mostly repeats.", "note": "This is one small glass. Its step scatters from glass to glass by 0.6 to 1.2 V, depending on the layer, so only the mean of many is a prediction. A state's shares are as the DFT code divides it among the atoms, and another division would give other shares.", "zero_of_the_shifts": "The blank only adds HfO₂ to HfO₂, which should shift nothing, yet its vacuum step lies 0.21 ± 0.05 V from that of the stack with no layer, for an unknown cause. So the zero of these shifts is unsure by about that much, and those from the blank were mostly more negative than the measured ones.", "threshold_shift_of_all_cells_V": {"mean": -0.358, "standard_error": 0.069, "cells": 128, "mean_from_the_stack_with_no_layer": -0.145}, "r2SCAN": {"vacuum_step_hafnia_less_silica_eV": -0.386, "slab_gap_eV": 4.384, "highest_filled_state_shares": {"O": 0.95, "Si": 0.0, "Hf": 0.04, "La": 0.01}, "lowest_empty_state_shares": {"O": 0.65, "Si": 0.11, "Hf": 0.06, "La": 0.19}, "threshold_shift_V": -0.733, "largest_force_left_eV_per_angstrom": 0.073, "dopants": {"La": {"effective_coordination_number": 4.84, "oxygen_bond_angstrom": 2.409, "share_of_its_oxygens_on_Si": 0.31, "share_of_its_oxygens_on_Hf": 0.75}}, "Si_O_Si_bridges": 46, "oxygens_on_one_Si": 4, "O_O_bonds": 0}, "HSE06_on_that_structure": {"vacuum_step_hafnia_less_silica_eV": -0.432, "slab_gap_eV": 5.384}, "structure_from_the_learned_potentials": {"cell_angstrom": [10.5, 10.5, 28.0], "elements": "O O O O Si O O Si O O O Si O O Si O O Si O O O O O O O O O O Si O Si O Si O O Si O Si O O O O Si O Si O O Si O O Si Si Si O O Si O O O O O Si Si O Si Si O Si Si Si O O O O O O O O O O O Hf Hf O Hf Hf O O O O O O O O O O O O O Hf O Hf O Hf O O O Hf O O O O Hf O O O O O Hf O Hf O Hf Hf Hf Hf Hf Hf Hf Hf O O O Hf Hf O O Hf O O O Hf O Hf La La O La La O O O O O", "tags": "1011110101001111001100110100100110001000100101010101011100000001010010011121111122212121112221212222221212111222111122121121111121221222222211121111111111", "positions_angstrom": [[1.376, 1.93, 9.936], [8.316, 8.392, 5.436], [4.552, 4.613, 12.316], [1.894, 0.382, 11.928], [2.519, 1.688, 11.105], [8.782, 4.939, 12.276], [6.318, 6.711, 5.257], [3.228, 4.067, 13.166], [1.421, 1.264, 5.511], [6.381, 0.744, 10.293], [6.534, 1.057, 5.936], [5.37, 5.598, 5.949], [4.544, 9.38, 10.276], [4.364, 5.18, 9.658], [8.739, 8.985, 11.445], [2.734, 2.824, 12.187], [9.181, 1.003, 5.577], [1.27, 0.757, 8.808], [6.005, 1.022, 13.0], [7.886, 2.383, 11.685], [0.269, 9.429, 5.712], [5.67, 9.144, 5.744], [8.213, 7.576, 12.109], [3.273, 7.443, 9.089], [2.613, 5.385, 7.552], [6.623, 5.648, 11.025], [7.86, 4.992, 8.113], [8.038, 2.604, 7.294], [5.004, 5.573, 11.115], [3.978, 0.631, 5.712], [2.709, 4.539, 6.168], [9.029, 6.242, 10.004], [3.658, 8.076, 10.536], [3.137, 3.019, 6.465], [5.168, 0.045, 8.009], [8.206, 8.943, 8.336], [1.163, 9.854, 9.598], [0.126, 0.5, 6.095], [1.202, 4.577, 5.576], [2.591, 0.856, 7.881], [2.062, 5.128, 13.398], [9.595, 8.329, 7.757], [6.825, 8.054, 6.018], [2.304, 8.35, 11.378], [2.78, 1.459, 6.38], [3.866, 1.339, 10.242], [8.992, 4.563, 5.774], [8.123, 6.117, 11.354], [10.44, 6.802, 5.783], [3.83, 3.464, 14.584], [10.389, 5.257, 6.256], [1.278, 9.564, 11.189], [3.793, 6.082, 8.393], [7.997, 10.213, 12.184], [9.438, 3.728, 10.04], [7.009, 1.018, 11.776], [3.939, 5.173, 5.28], [8.042, 10.459, 7.771], [7.034, 8.044, 7.647], [0.086, 0.824, 7.707], [4.993, 6.322, 7.35], [9.786, 8.22, 6.142], [7.77, 4.099, 6.764], [8.268, 8.98, 9.922], [9.235, 4.966, 8.983], [4.969, 0.294, 9.628], [6.305, 4.276, 6.105], [5.329, 0.082, 6.386], [9.154, 3.411, 11.644], [7.97, 1.132, 6.659], [10.423, 5.112, 7.891], [10.319, 9.155, 11.747], [4.404, 5.242, 17.085], [9.941, 3.538, 19.019], [5.796, 7.045, 22.689], [9.922, 7.022, 19.027], [4.776, 3.512, 19.22], [5.012, 0.078, 15.56], [9.961, 0.067, 19.088], [7.399, 8.921, 16.993], [8.559, 1.793, 20.926], [1.839, 8.79, 22.315], [4.425, 0.042, 21.216], [4.6, 2.204, 17.052], [9.673, 3.544, 21.216], [5.713, 5.242, 18.628], [5.837, 5.288, 20.733], [9.671, 5.315, 17.049], [7.073, 6.844, 18.349], [4.614, 7.036, 19.117], [8.238, 7.04, 22.741], [2.987, 0.041, 22.74], [3.31, 5.292, 20.927], [1.149, 3.394, 15.414], [0.546, 7.043, 22.687], [2.026, 0.031, 18.849], [5.796, 3.541, 22.69], [0.589, 8.79, 20.73], [2.987, 3.541, 22.743], [1.838, 5.291, 22.315], [8.238, 0.041, 22.739], [7.091, 8.79, 22.316], [8.432, 7.17, 15.236], [1.839, 1.789, 22.315], [1.936, 7.022, 18.9], [0.587, 5.292, 20.729], [9.951, 8.884, 17.172], [0.888, 8.85, 18.613], [1.876, 5.593, 16.753], [3.31, 1.792, 20.926], [8.561, 8.79, 20.926], [8.558, 5.292, 20.925], [8.725, 7.231, 17.192], [7.124, 3.886, 18.237], [1.918, 3.547, 18.399], [8.503, 0.117, 15.242], [8.238, 3.543, 22.743], [5.837, 1.783, 20.733], [3.301, 7.016, 17.44], [0.586, 1.782, 20.731], [2.852, 3.55, 16.531], [7.164, 0.034, 18.886], [7.09, 1.789, 22.317], [6.047, 8.741, 18.563], [3.598, 10.465, 17.073], [0.702, 5.32, 18.533], [0.963, 1.704, 18.571], [8.793, 3.389, 17.24], [4.424, 3.542, 21.219], [5.927, 1.874, 18.574], [2.987, 7.041, 22.74], [5.838, 8.789, 20.733], [2.279, 8.798, 16.989], [9.675, 0.042, 21.214], [7.09, 5.291, 22.317], [3.31, 8.791, 20.926], [0.547, 3.543, 22.685], [4.425, 7.043, 21.216], [5.797, 0.042, 22.689], [0.546, 0.042, 22.687], [8.866, 3.378, 15.225], [8.609, 0.061, 17.454], [7.368, 1.767, 17.065], [9.675, 7.042, 21.214], [0.02, 5.121, 14.537], [7.025, 9.06, 14.704], [9.995, 1.674, 17.107], [10.37, 1.609, 14.664], [5.884, 2.102, 15.029], [4.692, 0.071, 18.833], [4.539, 7.092, 11.458], [4.756, 8.481, 17.058], [2.189, 1.459, 16.74], [10.265, 2.896, 12.66]]}, "structure_after_r2SCAN": {"cell_angstrom": [10.5, 10.5, 28.0], "elements": "O O O O Si O O Si O O O Si O O Si O O Si O O O O O O O O O O Si O Si O Si O O Si O Si O O O O Si O Si O O Si O O Si Si Si O O Si O O O O O Si Si O Si Si O Si Si Si O O O O O O O O O O O Hf Hf O Hf Hf O O O O O O O O O O O O O Hf O Hf O Hf O O O Hf O O O O Hf O O O O O Hf O Hf O Hf Hf Hf Hf Hf Hf Hf Hf O O O Hf Hf O O Hf O O O Hf O Hf La La O La La O O O O O", "tags": "1011110101001111001100110100100110001000100101010101011100000001010010011121111122212121112221212222221212111222111122121121111121221222222211121111111111", "positions_angstrom": [[1.361, 1.934, 9.912], [8.316, 8.392, 5.436], [4.601, 4.58, 12.24], [1.878, 0.379, 11.91], [2.503, 1.678, 11.072], [8.778, 4.902, 12.226], [6.318, 6.711, 5.257], [3.212, 4.105, 13.03], [1.421, 1.264, 5.511], [6.415, 0.747, 10.192], [6.534, 1.057, 5.936], [5.37, 5.598, 5.949], [4.587, 9.363, 10.278], [4.373, 5.157, 9.617], [8.762, 8.964, 11.422], [2.725, 2.849, 12.088], [9.181, 1.003, 5.577], [1.27, 0.757, 8.808], [5.935, 0.897, 12.834], [7.828, 2.396, 11.658], [0.269, 9.429, 5.712], [5.67, 9.144, 5.744], [8.203, 7.568, 12.07], [3.284, 7.448, 9.078], [2.613, 5.385, 7.552], [6.65, 5.646, 10.95], [7.86, 4.992, 8.113], [8.038, 2.604, 7.294], [5.036, 5.554, 11.055], [3.978, 0.631, 5.712], [2.709, 4.539, 6.168], [9.071, 6.24, 9.998], [3.684, 8.07, 10.525], [3.137, 3.019, 6.465], [5.168, 0.045, 8.009], [8.206, 8.943, 8.336], [1.172, 9.848, 9.588], [0.126, 0.5, 6.095], [1.202, 4.577, 5.576], [2.591, 0.856, 7.881], [2.084, 5.207, 13.192], [9.595, 8.329, 7.757], [6.825, 8.054, 6.018], [2.338, 8.352, 11.375], [2.78, 1.459, 6.38], [3.853, 1.302, 10.223], [8.992, 4.563, 5.774], [8.138, 6.105, 11.327], [10.44, 6.802, 5.783], [3.795, 3.473, 14.421], [10.389, 5.257, 6.256], [1.293, 9.546, 11.175], [3.793, 6.082, 8.393], [8.045, 10.237, 12.091], [9.396, 3.692, 9.98], [7.013, 0.994, 11.685], [3.939, 5.173, 5.28], [8.042, 10.459, 7.771], [7.034, 8.044, 7.647], [0.086, 0.824, 7.707], [4.993, 6.322, 7.35], [9.786, 8.22, 6.142], [7.77, 4.099, 6.764], [8.274, 8.952, 9.908], [9.235, 4.966, 8.983], [4.973, 0.282, 9.619], [6.305, 4.276, 6.105], [5.329, 0.082, 6.386], [9.132, 3.377, 11.58], [7.97, 1.132, 6.659], [10.423, 5.112, 7.891], [10.342, 9.101, 11.732], [4.237, 5.198, 16.78], [9.788, 3.503, 18.704], [5.661, 6.992, 22.361], [9.782, 6.974, 18.707], [4.648, 3.455, 18.892], [4.889, 0.03, 15.268], [9.838, 0.003, 18.765], [7.256, 8.864, 16.72], [8.424, 1.74, 20.599], [1.704, 8.737, 21.988], [4.29, -0.012, 20.888], [4.44, 2.116, 16.761], [9.538, 3.49, 20.888], [5.56, 5.2, 18.31], [5.702, 5.235, 20.405], [9.546, 5.27, 16.744], [6.913, 6.798, 18.054], [4.456, 7.002, 18.785], [8.103, 6.986, 22.414], [2.851, -0.012, 22.412], [3.175, 5.238, 20.6], [1.089, 3.358, 15.121], [0.41, 6.99, 22.36], [1.899, -0.034, 18.523], [5.661, 3.488, 22.363], [0.454, 8.736, 20.403], [2.852, 3.488, 22.416], [1.703, 5.238, 21.988], [8.103, -0.013, 22.412], [6.956, 8.737, 21.989], [8.245, 7.089, 14.968], [1.704, 1.736, 21.988], [1.795, 6.975, 18.578], [0.452, 5.238, 20.402], [9.809, 8.816, 16.84], [0.739, 8.792, 18.285], [1.716, 5.548, 16.439], [3.174, 1.739, 20.599], [8.426, 8.737, 20.599], [8.423, 5.239, 20.598], [8.56, 7.173, 16.898], [6.946, 3.905, 17.775], [1.772, 3.485, 18.11], [8.368, 0.088, 14.998], [8.102, 3.489, 22.415], [5.702, 1.73, 20.406], [3.15, 6.98, 17.116], [0.451, 1.729, 20.404], [2.751, 3.505, 16.286], [7.02, -0.029, 18.592], [6.954, 1.736, 21.99], [5.888, 8.687, 18.256], [3.456, 10.408, 16.746], [0.558, 5.273, 18.23], [0.83, 1.632, 18.27], [8.659, 3.352, 16.928], [4.289, 3.489, 20.892], [5.77, 1.797, 18.274], [2.852, 6.987, 22.413], [5.702, 8.736, 20.405], [2.116, 8.748, 16.642], [9.54, -0.011, 20.886], [6.955, 5.238, 21.99], [3.174, 8.738, 20.598], [0.411, 3.49, 22.358], [4.29, 6.99, 20.889], [5.662, -0.011, 22.361], [0.411, -0.012, 22.36], [8.783, 3.313, 14.939], [8.468, 0.003, 17.155], [7.235, 1.714, 16.805], [9.54, 6.988, 20.886], [-0.002, 5.131, 14.356], [6.834, 9.032, 14.463], [9.854, 1.628, 16.828], [10.356, 1.516, 14.467], [5.814, 2.085, 14.802], [4.547, 0.012, 18.508], [4.562, 7.063, 11.415], [4.608, 8.432, 16.725], [2.023, 1.379, 16.397], [10.305, 2.824, 12.476]]}, "run_times": ["melt and quench of 2 cells with the learned potential PET-MAD, 64 runs (154 atoms): 1,943 to 4,357 s each on 4 vCPUs (AMD EPYC, Intel Xeon).", "r²SCAN relaxation, 128 runs (154 atoms): 103 to 865 s each on 16 vCPUs (AMD EPYC, Intel Xeon).", "HSE06 single point, 4 runs (154 atoms): 361 to 417 s each on 16 vCPUs (AMD EPYC)."]}